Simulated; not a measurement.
{"step": "TiBr4* + H* → TiBr3* + HBr*", "face": "TiSi(210)", "about": "Part of a network of reactions for the thermal atomic layer deposition of TiSi on itself. The slab was cut from the crystal at rev-vdW-DF2's lattice (a = 6.520, b = 3.632, c = 4.994 Å), and is 8.2 Å thick, with its lowest 56% of atoms held and Si outermost. In rev-vdW-DF2 it had the lowest surface energy of 38 endings of 9 low-index faces that aren't polar, each in its smallest cell, at chemical potentials midway between those of the film's equilibria with its two neighbouring solids. In rev-vdW-DF2's tests of this slab with Cl, CO and an adatom, a finer k-mesh than the energies' moved an energy of adsorption by up to 0.005 eV (0.3%), a wider cell (where the site was the same) by 0.006 eV (0.4%), and more held layers by 0.03 eV (1.6%), where the percentages are of those energies' mean size.", "method": "Plane-wave PAW DFT in our DFT code. rev-vdW-DF2 made the structures and vibrations, from starts that learned potentials proposed, and r²SCAN+rVV10, optB88-vdW and RPBE are single points on those structures. optB88-vdW is close kin to rev-vdW-DF2, so their agreement shows little, and RPBE has no dispersion, so it binds large fragments too weakly. A star marks what is adsorbed. Each fragment is alone in its cell on a clean face, where a film that grows is crowded and rough. Energies are electronic, with no zero-point energy unless they say so. The slab is Ti32Si32, with its lowest 36 atoms held, in a cell of 0.97 nm² by 25 Å, with a dipole correction. Its k-mesh is 2×2 shifted for structures and 3×3 shifted for energies, which are extrapolated from a Gaussian smearing of 0.2 eV. Each energy had a search for lower electronic states. rev-vdW-DF2's also tested for a magnet, and the other methods have spin only where it found one. Wavenumbers are with the slab held still, so by the reduced mass the stretch of a bond to one of its atoms is too low, by up to about half where that atom is much the lighter. Reactants and products are each at their lowest found, and apart, from runs that aren't among those timed here. For a metal complex that any cycle doses, a whole silane, H2, O2, O3 and N2O, that is only among the forms in which it lands from the gas. Atoms count as bonded within 1.22 times the sum of their covalent radii plus 0.1 Å, and hollows of different stacking aren't told apart.", "search": "The learned potential PET-MAD began 36 scans and 80 guesses with the bonds half made, and refined the lowest, which it also tried at 24 other places. Another learned potential climbed from 32 copies of the lowest tops. DFT tried 2 of the lowest paths, and a lower one may exist. Moves between sites and conformers are taken to be faster than the step. One calculator jumped between all these structures, which is the likely cause of any warning on its trajectory's energy.", "known_errors": ["Against 15 barriers of small molecules on Ru, Rh, Ir and NiAl, derived from measurements (three are those of functionals that match molecular beams, one of them RPBE), the mean absolute error was 0.41 eV (46% of the mean size) in rev-vdW-DF2, 0.50 (55%) in r²SCAN+rVV10, 0.35 (39%) in optB88-vdW and 0.16 (18%) in RPBE. On average rev-vdW-DF2 put the 7 from the gas 0.56 eV (77%) too low, the 5 splittings on the surface 0.29 eV (31%) too low and the 3 recombinations 0.28 eV (22%) too high. In rev-vdW-DF2, 29 differences between them of over 0.2 eV (0.87 on average) were 58% off, and 86% had the right sign. So rev-vdW-DF2 missed our pass mark (0.2 eV and 25%, with differences under 50% off and 85% right in sign). RPBE met it. Trends between faces are barely tested. No measured case had a halogen, a precursor or a large ligand, or was on Mo or a silicide.", "In all 26 whole reactions that were checked against tabulated enthalpies (of metal halides, carbonyls and RuO₄), all four methods put the way from the gaseous precursor to the film too far uphill, by a mean 1.6 to 1.9 eV a molecule (47% to 57% of the mean size). Their spread doesn't show this error, and how it's shared among the steps is unknown.", "A random 162 steps were searched again on PET-MAD alone, about three times as hard and from another seed. In rev-vdW-DF2 its top was over 0.1 eV lower (about 14% of a typical barrier) in 24, and that much higher in 11. Only 10 of the lower ones were converged saddles that lead to the products, and those were at most 0.5 eV lower.", "As a test of the program alone, VASP made r²SCAN+rVV10 single points on the same structures for 1099 steps of smaller fragments without spin. Its barriers differed from our DFT code's by a mean 0.004 eV (0.6% of their mean size), and by at most 0.03."], "outcome": "The top is a saddle that was converged on DFT's forces, with a negative curvature along its mode. DFT relaxations from its two sides gave the structures before and after it. Those could stop at 0.05 eV/Å, so either may be a shelf and no true minimum.", "top_above_the_reactants_eV": {"r²SCAN+rVV10": 1.77, "optB88-vdW": 1.73, "RPBE": 1.34}, "reaction_energy_eV": {"rev-vdW-DF2": 1.03, "r²SCAN+rVV10": 0.98, "optB88-vdW": 1.02, "RPBE": 0.63, "range": "0.40 eV, 44% of their mean size (0.05 eV without RPBE)", "signs": "agree"}, "rates": {"about": "By transition-state theory, at kT/h over the highest in free energy of the top and the two sides, with no tunnelling, diffusion or count of equivalent paths. Where two fragments meet, a constant is per site, and is to be multiplied by both coverages. The adsorbate's atoms vibrate harmonically on a rigid slab, with imaginary modes and those under 50 cm⁻¹ raised to that, which understates the entropy of what is loosely bound.", "°C": [200, 300, 400], "forward": {"rev-vdW-DF2_zero_point_change_to_the_top_eV": -0.02, "rev-vdW-DF2_prefactor_over_the_top_at_300_°C_per_s": "1.0e+13", "log10_rate_constant_per_s": {"rev-vdW-DF2": [-5.8, -2.5, -0.1], "r²SCAN+rVV10": [-5.7, -2.4, -0.1], "optB88-vdW": [-5.2, -2.0, 0.3], "RPBE": [-1.1, 1.4, 3.1], "range": [4.7, 3.9, 3.2], "range_without_RPBE": [0.6, 0.5, 0.4]}}, "backward": {"rev-vdW-DF2_zero_point_change_to_the_top_eV": -0.02, "rev-vdW-DF2_prefactor_over_the_top_at_300_°C_per_s": "6.0e+11", "log10_rate_constant_per_s": {"rev-vdW-DF2": [4.0, 5.4, 6.3], "r²SCAN+rVV10": [3.6, 5.0, 6.0], "optB88-vdW": [4.5, 5.7, 6.6], "RPBE": [4.4, 5.7, 6.6], "range": [0.9, 0.7, 0.6], "range_without_RPBE": [0.9, 0.7, 0.6]}}}, "in_rev-vdW-DF2": {"apart": {"TiBr4*": "Ti to 2 Si and 3 Ti; Br to 1 Ti (×4)", "H*": "H to 1 Si and 2 Ti", "TiBr3*": "Ti to 2 Si and 3 Ti; Br to 1 Ti (×3)", "HBr*": "Br to 1 Ti"}, "along_the_path": {"before": {"eV_against_the_top_on_the_structures_mesh": -1.59, "parting_Ti1–Br3_Å": 2.57, "forming_Br3–H6_Å": 4.95, "bonded": "Ti to 1 Si and 2 Ti; Br to 1 Ti (×3); H to 1 Si and 2 Ti"}, "top": {"eV_against_the_top_on_the_structures_mesh": 0.0, "parting_Ti1–Br3_Å": 3.33, "forming_Br3–H6_Å": 1.55, "bonded": "Ti to 1 Si and 2 Ti; Br to 1 Ti (×3)"}, "after": {"eV_against_the_top_on_the_structures_mesh": -0.01, "parting_Ti1–Br3_Å": 3.71, "forming_Br3–H6_Å": 1.52, "bonded": "Ti to 1 Si and 2 Ti; Br to 1 Ti (×3)"}}, "at_the_top": {"bonds_to_the_slab_Å": {"Ti1–Si(s)": [2.39], "Ti1–Ti(s)": [3.26, 3.27], "Br3–Ti(s)": [2.73], "Br4–Ti(s)": [2.62], "Br5–Ti(s)": [2.94]}, "own_bonds_Å": {"Ti1–Br2": 2.49, "Ti1–Br4": 2.44, "Ti1–Br5": 2.42, "Br3–H6": 1.55}, "bader_charge_e": -0.37, "bader_charges_e": {"Ti1": 1.42, "Br2": -0.51, "Br3": -0.33, "Br4": -0.56, "Br5": -0.59, "H6": 0.21}, "work_function_eV": {"clean": 4.59, "with_it": 4.53}, "d_band_centre_of_the_bonded_atoms_when_clean_eV": 1.03, "largest_move_of_a_slab_atom_Å": 0.17, "wavenumbers_cm-1": "37i 29 34 44 49 69 75 79 92 120 124 162 261 270 308 509 629 1442", "structure_Å": "Ti1 0.00 0.00 2.07; Br2 0.99 -1.71 3.59; Br3 -2.18 -2.49 2.39; Br4 1.74 1.69 2.35; Br5 -2.01 1.36 2.12; H6 -0.76 -2.42 3.02; Ti(s) -1.30 1.10 -0.72; Ti(s) 1.91 1.29 -0.24; Si(s) 0.34 -0.84 -0.14; Ti(s) -1.88 -2.08 -0.29"}}, "run_times": ["a search for a fragment's poses with the learned potential PET-MAD (69 atoms): 682 s on 16 vCPUs (AMD EPYC).", "a search for a step's saddles with the learned potential PET-MAD (70 atoms): 2,018 s on 16 vCPUs (AMD EPYC).", "rev-vdW-DF2 search for a saddle and its ends in our DFT code, with the learned potential PET-MAD choosing the steps, 2 runs (70 atoms): 114 to 561 s each on 16 vCPUs (AMD EPYC).", "rev-vdW-DF2 relaxation of a slab in our DFT code (64 atoms): 52 s on 16 vCPUs (Intel Xeon).", "rev-vdW-DF2 single point on a slab in our DFT code, with a search for lower electronic states, 3 runs (64 to 70 atoms): 60 to 227 s each on 16 vCPUs (AMD EPYC, Intel Xeon).", "r²SCAN+rVV10 single point on a slab in our DFT code, with a search for lower electronic states, 2 runs (64 to 70 atoms): 93 to 346 s each on 16 vCPUs (AMD EPYC, Intel Xeon).", "optB88-vdW single point on a slab in our DFT code, with a search for lower electronic states, 2 runs (64 to 70 atoms): 30 to 72 s each on 16 vCPUs (AMD EPYC, Intel Xeon).", "RPBE single point on a slab in our DFT code, with a search for lower electronic states, 2 runs (64 to 70 atoms): 23 to 32 s each on 16 vCPUs (AMD EPYC, Intel Xeon).", "searches for saddles and their ends with a learned potential, and not DFT (70 atoms): 27 s on one shared H100.", "rev-vdW-DF2 force constants of an adsorbate by finite differences in our DFT code (70 atoms): 345 s on 16 vCPUs (AMD EPYC)."]}